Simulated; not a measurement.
{"formula": "CuSbS2", "space_group": "Pnma", "property": "the electronic and static permittivities, Born charges and optical vibrations at Γ", "method": {"name": "the dielectric response, starting from the crystal as relaxed in r²SCANh", "program": "our DFT code", "run_in": "r²SCANh", "by_quantity": ["birefringence: r²SCANh, of the electrons alone, at long wavelengths; in size", "refractive index: r²SCANh, of the electrons alone, at long wavelengths"], "in_general": "Perturbation theory gives the electronic permittivity and, except in most magnets, the Born charges. Where it can't take the ground state's functional, another stands in. Harmonic vibrations give the ions' part. Against measurements, r²SCAN's electronic permittivity was typically 5% off (HSE06's 2%), at worst 31% high or 66% low, and the top frequency 3%. Across 120 crystals, r²SCAN's static permittivity was typically 4% off below 20, and 21% above. Our DFT code gives the electrons' response and force constants. A repeat uses VASP. Our own scripts take slopes where runs give only forces or Berry phases, impose symmetry and sum rules, find the modes, and apply Gonze and Lee's formulas.", "caveats": ["Our DFT code calculated the response to a field and the vibrations at Γ by perturbation theory in r²SCANh, for the relaxed crystal. The force constants come from a coarser k-mesh than usual, and are corrected by the change that r²SCAN shows between the two. The field's k-mesh was a little too coarse. So the response is corrected by two thirds of the change that r²SCAN shows from that mesh to a converged one, since HSE06's electronic permittivity changed by about that share in our tests."]}, "values": {"electronic_permittivity": 10.23, "static_permittivity": 18.5, "refractive_index": 3.199, "birefringence": 0.187, "lowest_optical_vibration_at_Γ_in_cm⁻¹": 36, "highest_vibration_at_Γ_without_the_longitudinal_shift_in_cm⁻¹": 350, "highest_vibration_at_Γ_with_the_longitudinal_shift_in_cm⁻¹": 360}, "structure": {"cell": {"a": 6.067, "b": 3.789, "c": 14.606}, "sites": [["Cu", "4c", 0.2469, 0.25, 0.1735], ["Sb", "4c", 0.2695, 0.25, 0.9328], ["S", "4c", 0.1247, 0.25, 0.3225], ["S", "4c", 0.378, 0.25, 0.5989]], "relaxed_in": "r²SCANh", "starting_structure": "a measured one from the Crystallography Open Database"}, "notes_on_the_results": {"notes": ["Our DFT code calculated the response to a field and the vibrations at Γ by perturbation theory in r²SCANh, for the relaxed crystal. The force constants come from a coarser k-mesh than usual, and are corrected by the change that r²SCAN shows between the two. The field's k-mesh was a little too coarse. So the response is corrected by two thirds of the change that r²SCAN shows from that mesh to a converged one, since HSE06's electronic permittivity changed by about that share in our tests. Uncorrected, its mean is 10.15.", "Electronic permittivity ε∞, with the ions held: 9.75 along a, 10.95 along b and 10.00 along c, with a mean of 10.23. Well below the gap and above the vibrations, the mean gives a refractive index of 3.199, and the birefringence is 0.187. Light that passes straight through the layers has indices of 3.123 and 3.309, which differ by 0.187.", "Born charges in e, as means over directions: Cu +0.71, Sb +3.41 (principal values +1.86, +3.64 and +4.73), S1 −1.89 (principal values −3.46, −1.51 and −0.70), S2 −2.23 (principal values −2.70, −2.04 and −1.95).", "Static permittivity, with the ions free and the cell held: 12.2 along a, 28.9 along b and 14.5 along c, with a mean of 18.5. For a field straight across the layers it is 14.5. Of the 8.28 that the ions add to the mean, 3.15 comes from the vibration at 66 cm⁻¹ (kinetic energy 49% Cu, 40% Sb and 11% S), 2.76 from that at 207 cm⁻¹ (73% S and 17% Cu) and 1.21 from that at 169 cm⁻¹ (78% S and 21% Sb). The polar vibrations' mean frequency, weighted by what each adds and taken over inverse squares, is 98 cm⁻¹.", "Optical vibrations at Γ, without the longitudinal shift, run from 36 to 350 cm⁻¹, and number 45. The lowest one's kinetic energy is 76% Sb and 16% S, and the highest one's 87% S and 13% Sb. With the field that a long polar wave brings, the highest frequency in any direction is 360 cm⁻¹."]}, "run_times": {"this_calculation": ["Our DFT code, r²SCANh DFPT Γ-point phonons with their ground state (16 atoms, 18 k-points): 11 min on 32 vCPUs (AMD EPYC).", "Our DFT code, r²SCAN DFPT Γ-point phonons with their ground state, 2 runs (16 atoms): 1.7 min (18 k-points) and 7.1 min (80 k-points) on 16 vCPUs (AMD EPYC).", "Our DFT code, r²SCANh single point (16 atoms, 24 k-points): 47 s on 16 vCPUs (AMD EPYC).", "Our DFT code, r²SCANh DFPT permittivity and Born charges with their ground state, 2 runs (16 atoms): 7.0 min (24 k-points) and 6.8 h (108 k-points) on 32 vCPUs (AMD EPYC).", "Our DFT code, r²SCAN DFPT permittivity and Born charges with their ground state, 3 runs (16 atoms): from 96 s (24 k-points) to 9.6 min (80 k-points, 448-point k-mesh for the field's response in a reduced basis) on 16 vCPUs, summing to 15 min.", "Together these used 233 vCPU-hours."]}}